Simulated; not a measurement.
{"formula": "RbPtOsO6", "space_group": "Imma", "property": "electric field gradients and quadrupole couplings", "method": {"name": "r²SCAN", "program": "dft", "known_error": "These runs use the DFT code's usual PAW data, as the ground state did."}, "notes": ["The gradients are for atoms at rest. Vzz is the tensor's principal value of largest size. A coupling is the size of eQVzz/h, for the isotope's tabulated quadrupole moment Q (Stone, IAEA, INDC(NDS)-0833, 2021). A site's number counts its element's sites in the structure's order.", "Spin–orbit coupling is left out, which can move the gradients at and beside Pt and Os. In our tests it moved some heavy elements' by next to nothing, and Bi's in Bi₂Se₃ by over half.", "We haven't compared a gradient at Os with measurement, so the known error doesn't cover it.", "The gradients are those of the magnetic state, whose order, uneven filling of the orbitals or slight distortion can give a site a gradient or an asymmetry that the structure's symmetry forbids. Where it makes a site's atoms differ, the largest is given. An NQR line leaves out the hyperfine field of that order, which would split it.", "The remaining notes are on the crystal's structure and ground state.", "Without a U, r²SCAN can turn an insulating oxide or halide with moments into a metal.", "r²SCAN can give a metal moments that are too large, or that the real one lacks, and can choose the wrong order."], "caution": "Some of these results are doubtful; see the notes after them.", "structure": {"cell": {"a": 7.039, "b": 7.231, "c": 10.043}, "sites": [["Rb", "4e", 0, 0.25, 0.6299], ["Pt", "4c", 0.25, 0.25, 0.25], ["Os", "4a", 0, 0, 0], ["O", "4e", 0, 0.25, 0.3359], ["O", "4e", 0, 0.25, 0.954], ["O", "16j", 0.189, 0.0414, 0.1274]], "relaxed_in": "r²SCAN", "starting_structure": "a calculated one from the Alexandria database"}, "values": {"sites": {"Rb": {"Vzz_1e21_V_per_m2": -1.36, "asymmetry": 0.3, "isotope": "87Rb", "quadrupole_coupling_size_MHz": 4.4, "highest_NQR_line_MHz": 2.23}, "Pt": {"Vzz_1e21_V_per_m2": null}, "Os": {"Vzz_1e21_V_per_m2": -16.6, "asymmetry": 0.65, "Vzz_axis": "at 53° to its shortest bond (to O)", "isotope": "189Os", "quadrupole_coupling_size_MHz": 345, "highest_NQR_line_MHz": 184}, "O1": {"Vzz_1e21_V_per_m2": 10.2, "asymmetry": 0.13, "isotope": "17O", "quadrupole_coupling_size_MHz": 6.29, "highest_NQR_line_MHz": 1.88}, "O2": {"Vzz_1e21_V_per_m2": 6.54, "asymmetry": 0.01, "isotope": "17O", "quadrupole_coupling_size_MHz": 4.05, "highest_NQR_line_MHz": 1.22}, "O3": {"Vzz_1e21_V_per_m2": 9.71, "asymmetry": 0.02, "isotope": "17O", "quadrupole_coupling_size_MHz": 6.01, "highest_NQR_line_MHz": 1.8}}}, "ground_state": {"method": "r²SCAN", "program": "dft", "energy_above_hull_meV_per_atom": 47, "magnetic_order": "ferromagnetic", "kind_of_order_is_decided_in_this_method": false}, "notes_on_the_results": {"notes": ["In 10²¹ V/m², Vzz comes out as −10.5 (asymmetry 0.85) at Pt. That isn't given as a value, since it's what is left of large parts that cancel, on which our codes have disagreed.", "By Löwdin's projections in the DFT code, Os's d orbitals hold 5.58 electrons, and dxy + dx²−y² − (dxz + dyz)/2 − dz² is −0.12, with z along the axis of Vzz. These counts move charge from anions to cations, so they compare only between sites with like neighbours, and to about 0.03 electron. A positive imbalance makes Vzz more positive, but uneven p orbitals, which aren't counted, often outweigh it.", "At Rb, O1, O2 and O3, a coarser mesh of k-points may change the gradient by up to a quarter, or by 0.04 × 10²¹ V/m² where it is small.", "Where the asymmetry is near 1, Vzz's sign and axis say little.", "The remaining notes are on the crystal's structure and ground state.", "The magnetic order is undecided, since the lowest states are too close to rank with confidence."]}, "run_times": {"this_property": ["r²SCAN single point with electric field gradients (18 atoms, 9×9×9 k-mesh, spin-polarised): 1.8 min on 16 vCPUs (Intel Xeon).", "r²SCAN single point with electric field gradients on a coarser k-mesh as a check (18 atoms, 7×7×7 k-mesh, spin-polarised): 91 s on 4 vCPUs (Intel Xeon).", "r²SCAN single point (18 atoms, 384 k-points, spin-polarised): 80 s on 16 vCPUs (Intel Xeon).", "Together these used 56 vCPU-minutes."]}}